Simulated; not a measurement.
{"formula": "Rb2Zn5Sb4", "space_group": "Cmcm", "property": "relaxed structure and formation energy", "method": {"name": "r²SCAN+rVV10", "program": "dft"}, "notes": ["A learned potential took the relaxation's first steps, and DFT finished it. No distortion of lower symmetry was looked for, except any that an order of spins or orbitals brings, so the crystal may be unstable against one.", "The values with spin–orbit coupling rest on a further run, with no atom moved. All the others leave it out.", "The hull is built from a list of measured and predicted phases of these elements, in the same method. Most of those were relaxed by a learned potential and then loosely by DFT, which in a few left the potential's cell as it was.", "A label such as Zn1 counts that element's sites, in the structure's order.", "The formation energy is relative to bcc Rb, hcp Zn and rhombohedral Sb.", "Our list of phases has no other structure of this formula, so none was compared."], "caution": "Some of these results are doubtful; see the notes after them.", "values": {"formation_energy_eV_per_atom": -0.302, "energy_above_hull_meV_per_atom": 0, "cohesive_energy_eV_per_atom": 2.24, "band_gap_eV": 0.0, "states_at_fermi_level_per_eV_per_atom": 0.02, "unenhanced_sommerfeld_coefficient_mJ_per_K2_per_mol_of_atoms": 0.05, "density_g_per_cm3": 5.68, "volume_Å3_per_atom": 26.17, "magnetic_order": "none", "formation_energy_with_spin_orbit_eV_per_atom": -0.301, "band_gap_with_spin_orbit_eV": 0.0, "states_at_fermi_level_with_spin_orbit_per_eV_per_atom": 0.02, "dimensions_of_bonding": 3, "is_polar": false, "nearest_neighbours_Å": {"Zn–Sb": 2.64, "Rb–Zn": 3.6}, "neighbours": {"Rb": "6 Zn (2 at 3.60, 2 at 3.85 and 2 at 4.03 Å), 8 Sb (4 at 3.67, 2 at 3.94 and 2 at 3.99 Å) and 2 Rb at 3.82 Å", "Zn1": "4 Sb (2 at 2.70 and 2 at 2.76 Å) and 2 Zn at 3.15 Å", "Zn2": "4 Sb (1 at 2.64, 2 at 2.74 and 1 at 2.88 Å), 4 Zn (3 at 3.15 and 1 at 3.46 Å) and 4 Rb (2 at 3.85 and 2 at 4.03 Å) [1 more Zn at 3.62 Å]", "Zn3": "4 Sb (1 at 2.67, 2 at 2.71 and 1 at 2.76 Å), 4 Zn (2 at 3.15, 1 at 3.40 and 1 at 3.46 Å) and 2 Rb at 3.60 Å", "Sb1": "5 Zn at 2.64 to 2.88 Å, 4 Rb (2 at 3.67 and 2 at 3.99 Å) and 1 Sb at 3.75 Å", "Sb2": "5 Zn at 2.67 to 2.76 Å, 4 Rb (2 at 3.67 and 2 at 3.94 Å) and 1 Sb at 3.94 Å"}, "lowest_mixture_of_other_formulas": [{"formula": "RbZn2Sb2", "space_group": "I4/mmm", "share_of_atoms": 0.909, "formation_energy_eV_per_atom": -0.33, "structure_is_from": "Alexandria"}, {"formula": "Zn", "share_of_atoms": 0.091}], "energy_above_that_mixture_meV_per_atom": -2}, "measured": ["Measured at 200 K: a = 12.397 Å, b = 7.552 Å and c = 12.451 Å (He et al., Acta Crystallographica C, 2013; COD 2018985). The relaxed volume is 1.2% smaller. In the measured cell, the relaxed fractional coordinates put every atom within 0.03 Å of its measured place.", "Measured: volume 26.49 Å³/atom (200 K, diffraction)."], "structure": {"cell": {"a": 12.339, "b": 7.53, "c": 12.392}, "sites": [["Rb", "8e", 0.2247, 0, 0], ["Zn", "4c", 0, 0.0064, 0.25], ["Zn", "8f", 0, 0.3426, 0.6102], ["Zn", "8g", 0.1403, 0.3953, 0.25], ["Sb", "8f", 0, 0.2751, 0.0986], ["Sb", "8g", 0.1597, 0.761, 0.25]], "relaxed_in": "r²SCAN+rVV10", "before_relaxation": {"source": "a measured one from the Crystallography Open Database", "space_group": "Cmcm", "cell": {"a": 12.397, "b": 7.552, "c": 12.451}, "sites": [["Rb", "8e", 0.224, 0, 0], ["Zn", "4c", 0, 0.0065, 0.25], ["Zn", "8f", 0, 0.3431, 0.6105], ["Zn", "8g", 0.1399, 0.3917, 0.25], ["Sb", "8f", 0, 0.2738, 0.0976], ["Sb", "8g", 0.16, 0.76, 0.25]]}}, "notes_on_the_results": {"notes": ["The states at the Fermi level are averaged over about 0.1 eV. Its bands overlap so little that this average may be what gives it most of them, so they and the Sommerfeld coefficient are only rough.", "The relaxed crystal is itself among the listed phases, one from the Materials Project, and the Materials Project or the COD lists a sample in its space group.", "No lower state came from starting with parallel spins.", "It has no gap, as the valence and conduction bands overlap, by at least 0.16 eV.", "With spin–orbit coupling it has no gap, as the valence and conduction bands overlap by at least 0.32 eV. Without it there is none, as they overlap by at least 0.16 eV. The two overlaps come from different k-points, so a change in them needn't all be the coupling's.", "Its bands, in r²SCAN+rVV10, touch or overlap only slightly, and that functional can close a real gap."], "on_the_method": {"known_error": "On compounds with a large volume per atom in our tests, it missed measured formation enthalpies by 0.06 eV per atom and volumes by 1.7% on average. Its competing phases and elements may have used any of our builds. Put on one zero, their energies agreed within 0.13 meV per atom in nine of ten, but about one magnetic run in fifty ended in another state."}}, "run_times": {"relaxation_and_ground_state": ["r²SCAN+rVV10 single point (22 atoms, 18 k-points, spin-polarised): 32 s on 4 vCPUs (AMD EPYC).", "r²SCAN+rVV10 single point, 4 runs (22 atoms): from 9 s (75 k-points, light settings) to 20 s (180 k-points) on 16 vCPUs (AMD EPYC), summing to 60 s.", "r²SCAN+rVV10 relaxation (22 atoms, 75 k-points, 6 steps): 27 s on 16 vCPUs (AMD EPYC).", "r²SCAN+rVV10 single point with band energies, 3 runs (22 atoms, 96 k-points): from 14 s (bands at 8 k-points) to 34 s (bands at 94 k-points) on 16 vCPUs (AMD EPYC), summing to 68 s.", "r²SCAN+rVV10 single point with density of states (22 atoms, 32 k-points, 256-point k-mesh for the density of states): 18 s on 16 vCPUs (AMD EPYC).", "r²SCAN+rVV10+SOC single point with density of states (22 atoms, 32 k-points, 256-point k-mesh for the density of states): 9.2 min on 16 vCPUs (AMD EPYC).", "r²SCAN+rVV10+SOC single point with band energies (22 atoms, 32 k-points, bands at 12 k-points): 29 s on 16 vCPUs (AMD EPYC).", "Together these used 3.4 vCPU-hours."]}}